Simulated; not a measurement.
{"formula": "ZnSn2O5", "space_group": "Cmcm", "property": "point defect", "of": {"defect": "N on O's site", "site": ["O", "4c", 0, 0.7752, 0.25]}, "method": {"name": "HSE06 supercell at one k-point, with the atoms held where r²SCAN left them after a search in PBEsol, and corrected for its size", "program": "VASP 6.6.1, with our DFT code for the band gap and the permittivities, and pydefect 0.10.1 for the correction", "known_error": "Only two deep acceptors' levels were checked, which were 0.06 and 0.13 eV deeper than measured."}, "notes": ["VASP then ran HSE06 on three of the defect's structures and on the perfect cell, with the atoms held. Those are the states that were stable in r²SCAN or might become so, and the hybrid hasn't tested any other charge. The valence-band top is the perfect cell's highest level, moved by r²SCAN's step from its k-point to the true top, and the gap of 2.7 eV is HSE06's by our DFT code. These values leave out spin–orbit coupling, which hardly changes the ground state's gap.", "The remaining notes are on the crystal's structure and ground state.", "The gap of an oxide of Zn, Cd, In or tetravalent Sn in r²SCAN is often half the real one."], "caution": "Some of these results are doubtful; see the notes after them.", "structure": {"cell": {"a": 3.937, "b": 10.326, "c": 10.28}, "sites": [["Zn", "4c", 0, 0.1823, 0.25], ["Sn", "8f", 0, 0.1368, 0.567], ["O", "4c", 0, 0.7752, 0.25], ["O", "8f", 0, 0.0513, 0.1135], ["O", "8f", 0, 0.3076, 0.06]], "relaxed_in": "r²SCAN", "starting_structure": "a calculated one from the Alexandria database"}, "values": {"stable_charges": null, "transition_levels": null}, "ground_state": {"method": "r²SCAN", "program": "our DFT code", "energy_above_hull_meV_per_atom": 85, "magnetic_order": "none"}, "notes_on_the_results": {"notes": ["Charges from +1 to −1 were calculated, in a supercell of 80 atoms whose images lie 10.3 Å apart. There, at one mean-value k-point, away from Γ, VASP relaxed eleven defect structures with PBEsol, and then, with r²SCAN, the best at each charge that the defect held. A relaxation stops, often at its first step in the second functional, once it is predicted to gain under 4 meV more in the first or 8 meV in the second, and that gain is counted. One that runs out of steps may have up to 50 meV left. The size correction (after Kumagai and Oba) uses a static permittivity of 9.2 to 15.7 by axis. Of three sites it is on the one that is lowest at a charge of −1, by 0.16 and 0.96 eV in PBEsol. Its other charges were started only there, and on another site its levels may differ.", "Its levels in HSE06 aren't settled, since not every run finished soundly.", "Counting from the valence-band top, the study from r²SCAN's energies, in the same gap, has (+1/0) at 0.30 eV; (0/−1) at 1.21 eV.", "These further numbers aren't settled. By HSE06's own states, at 0 and −1, (0/−1) lies 1.02 eV above the valence-band top."]}, "run_times": {"this_property": ["Our DFT code, r²SCAN single point (16 atoms, 48 k-points): 11 s on 4 vCPUs (Intel Xeon Platinum 8259CL).", "Our DFT code, HSE06 single point with band energies (16 atoms, 81 k-points, bands at 3 k-points): 83 s on 16 vCPUs (Intel Xeon).", "Our DFT code, r²SCAN single point with band energies (16 atoms, 96 k-points, bands at 4 k-points): 12 s on 4 vCPUs (Intel Xeon 6975P-C).", "Our DFT code, r²SCAN DFPT Γ-point phonons, permittivity and Born charges with their ground state (16 atoms, 80 k-points, further k-points of its own for the field's response): 6.0 min on 4 vCPUs (Intel Xeon Platinum 8488C).", "pydefect, finite-size charge corrections, 12 runs: 2 to 4 s each on 4 vCPUs (AMD EPYC), summing to 35 s.", "Its runs, timed or not, include those on the perfect crystal, and the semilocal search for the defect's structures."]}}